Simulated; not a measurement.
{"formula": "ScInSnI6", "space_group": "P312", "property": "orbital make-up of the electronic states", "method": {"name": "r²SCAN+rVV10, with Löwdin's projections of the states", "program": "our DFT code", "known_error": "In our tests on 61 crystals, our DFT code and VASP agreed within 0.05 eV on a centre and 1 point on a share nine times in ten, but another choice of orbitals often changes a share by 10 to 60% of itself, and typically moves a centre by 0.1 eV, or by 0.3 for an early metal's d and 0.7 for a metal's p."}, "notes": ["Our DFT code projects the states on free atoms' orbitals, made orthogonal by Löwdin's method, and our own script averages over energy, so counts and shares are approximate.", "A shell's centre is the mean energy of the middle 80% of its filled states, over all its element's atoms, and its marks are the means around their 10% and 90% points. Its count includes its share of the bonds, so a formally empty shell has one too.", "Energies are from the valence-band top, and states are counted down to −17 eV. A shell may have gaps between its marks, so its centre is a mean and needn't be a level. Weight in a distant band can pull a mark far out, and the centre too.", "The shares of the highest filled and the lowest empty state are means over any states that are degenerate with them. Those within 0.3 eV can differ, since a flatter band nearby can outweigh that state.", "The rest of the states lies in shells that aren't named, such as most elements' outer s, or in no orbital, as between the atoms. Most metals' empty p shells aren't projected on, so their neighbours' counts and shares take in part of that weight.", "The d shell of Sc is wide enough to take in part of the neighbours' states, so its weight in the filled states can be too high.", "These states are calculated without spin–orbit coupling, which would split I 5p, In 5p and Sn 5p.", "The remaining notes are on the crystal's structure and ground state.", "The gap of a halide in r²SCAN+rVV10 is typically 25 to 35% too narrow, by our tests.", "With spin–orbit coupling a gap in r²SCAN+rVV10 is usually too narrow, so it needn't be nearer the real one than the gap without."], "structure": {"cell": {"a": 7.764, "c": 7.182}, "sites": [["Sc", "1a", 0, 0, 0], ["In", "1d", "1/3", "2/3", 0.5], ["Sn", "1e", "2/3", "1/3", 0], ["I", "6l", 0.3093, 0.0162, 0.2378]], "relaxed_in": "r²SCAN+rVV10", "starting_structure": "a calculated one from the Alexandria database"}, "values": {"filled_shells": {"Sc 3d": {"electrons_per_atom": 1.6, "centre_eV": null, "lower_mark_eV": null, "upper_mark_eV": -0.9}, "In 5s": {"electrons_per_atom": 1.9, "centre_eV": -2.93, "lower_mark_eV": -4.8, "upper_mark_eV": -0.3}, "In 5p": {"electrons_per_atom": 1.0, "centre_eV": null, "lower_mark_eV": null, "upper_mark_eV": -1.8}, "Sn 5s": {"electrons_per_atom": 2.0, "centre_eV": -5.58, "lower_mark_eV": -8.1, "upper_mark_eV": -0.5}, "Sn 5p": {"electrons_per_atom": 1.7, "centre_eV": null, "lower_mark_eV": null, "upper_mark_eV": -2.0}, "I 5p": {"electrons_per_atom": 5.3, "centre_eV": -2.35, "lower_mark_eV": -3.9, "upper_mark_eV": -1.0}}, "shares_within_0.3_eV_of_the_valence_band_top_percent": {"I 5p": 56, "In 5s": 23, "Sn 5s": 10, "Sc 3d": 6, "Sn 5p": 1, "the rest": 3}, "shares_within_0.3_eV_of_the_conduction_band_bottom_percent": {"Sc 3d": 84, "I 5p": 7, "In 5p": 3, "Sn 5p": 3, "the rest": 3}, "shares_of_the_highest_filled_state_percent": {"I 5p": 56, "In 5s": 22, "Sn 5s": 13, "Sc 3d": 6, "the rest": 4}, "shares_of_the_lowest_empty_state_percent": {"Sc 3d": 84, "In 5p": 8, "I 5p": 3, "Sn 5p": 2, "the rest": 3}}, "ground_state": {"method": "r²SCAN+rVV10", "program": "our DFT code", "energy_above_hull_meV_per_atom": 40, "magnetic_order": "none"}, "notes_on_the_results": {"notes": ["Part of Sc 3d lies far down, among the s bands, which pull its lower mark down to −7.4 eV, and can pull its centre too, which comes out at −2.57 eV, so neither is given as a value.", "Part of In 5p lies far down, among the s bands, which pull its lower mark down to −12.6 eV, and can pull its centre too, which comes out at −4.43 eV, so neither is given as a value.", "Part of Sn 5p lies far down, among the s bands, which pull its lower mark down to −12.0 eV, and can pull its centre too, which comes out at −4.08 eV, so neither is given as a value."]}, "run_times": {"this_property": ["Our DFT code, r²SCAN+rVV10 single point with density of states (9 atoms, 4×4×4 k-mesh, 648-point k-mesh for the density of states): 41 s on 16 vCPUs (Intel Xeon)."]}}